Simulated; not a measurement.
{"formula": "Ag2ScTe3", "space_group": "P2_1/m", "property": "relaxed structure and formation energy", "method": {"name": "r²SCAN+rVV10", "program": "dft", "known_error": "On layered crystals in our tests, it missed measured formation enthalpies by 0.08 eV per atom and volumes by 1.9% on average. Its competing phases and elements may have used any of our builds. Put on one zero, their energies agreed within 0.13 meV per atom in nine of ten, but about one magnetic run in fifty ended in another state."}, "notes": ["A learned potential took the relaxation's first steps, and DFT finished it. No distortion of lower symmetry was looked for, except any that an order of spins or orbitals brings, so the crystal may be unstable against one.", "The values with spin–orbit coupling rest on a further run, with no atom moved. All the others leave it out.", "The hull is built from a list of measured and predicted phases of these elements, in the same method. Most of those were relaxed by a learned potential and then loosely by DFT, which in a few left the potential's cell as it was.", "In our tests the cohesive energies of 22 transition metals missed by 0.4 eV per atom on average, and a compound carries its elements' errors in proportion.", "The states at the Fermi level are averaged over about 0.1 eV.", "A label such as Ag1 counts that element's sites, in the structure's order.", "The formation energy is relative to fcc Ag, hcp Sc (ferromagnetic in r²SCAN+rVV10, unlike the real metal; the moments lower that metal by about 40 meV per Sc atom) and trigonal Te.", "Our list of phases has no other structure of this formula, so none was compared."], "values": {"formation_energy_eV_per_atom": -0.549, "energy_above_hull_meV_per_atom": 92, "cohesive_energy_eV_per_atom": 3.56, "band_gap_eV": 0.0, "states_at_fermi_level_per_eV_per_atom": 0.38, "unenhanced_sommerfeld_coefficient_mJ_per_K2_per_mol_of_atoms": 0.9, "density_g_per_cm3": 6.37, "volume_Å3_per_atom": 27.94, "magnetic_order": "none", "formation_energy_with_spin_orbit_eV_per_atom": -0.55, "band_gap_with_spin_orbit_eV": 0.0, "states_at_fermi_level_with_spin_orbit_per_eV_per_atom": 0.37, "dimensions_of_bonding": 2, "is_polar": false, "nearest_neighbours_Å": {"Ag–Te": 2.78, "Sc–Te": 2.86}, "neighbours": {"Ag1": "4 Te (1 at 2.78, 2 at 2.80 and 1 at 2.97 Å), 2 Ag at 2.95 Å and 3 Sc (2 at 3.13 and 1 at 3.24 Å) [AgTe₄ tetrahedron, angles 90 to 119°]", "Ag2": "4 Te (1 at 2.79, 2 at 2.80 and 1 at 2.84 Å), 2 Ag at 2.91 Å and 2 Sc at 3.22 Å [AgTe₄ tetrahedron, angles 90 to 118°]", "Sc": "5 Te (1 at 2.86, 2 at 2.90 and 2 at 2.97 Å) and 5 Ag (2 at 3.13, 2 at 3.22 and 1 at 3.24 Å)", "Te1": "3 Ag (2 at 2.80 and 1 at 2.84 Å) and 1 Sc at 2.86 Å", "Te2": "3 Ag (2 at 2.80 and 1 at 2.97 Å) and 2 Sc at 2.97 Å", "Te3": "2 Ag at 2.78 and 2.79 Å and 2 Sc at 2.90 Å"}, "shortest_distances_of_other_pairs_Å": {"Sc–Sc": 3.95}, "lowest_mixture_of_other_formulas": [{"formula": "Ag2Te", "space_group": "P2_1/c", "share_of_atoms": 0.5, "formation_energy_eV_per_atom": -0.081, "structure_is_from": "the Materials Project"}, {"formula": "Sc2Te3", "space_group": "Fddd", "share_of_atoms": 0.417, "formation_energy_eV_per_atom": -1.442, "structure_is_from": "the Materials Project"}, {"formula": "Te", "share_of_atoms": 0.083}], "energy_above_that_mixture_meV_per_atom": 92}, "structure": {"cell": {"a": 7.822, "b": 3.951, "c": 10.987, "beta": 99.1}, "sites": [["Ag", "2e", 0.0626, 0.25, 0.4178], ["Ag", "2e", 0.6027, 0.25, 0.0765], ["Sc", "2e", 0.2214, 0.25, 0.7081], ["Te", "2e", 0.5792, 0.25, 0.8156], ["Te", "2e", 0.7054, 0.25, 0.4783], ["Te", "2e", 0.9569, 0.25, 0.1642]], "relaxed_in": "r²SCAN+rVV10", "before_relaxation": {"source": "a calculated one from the Alexandria database", "space_group": "P2_1/m", "cell": {"a": 8.268, "b": 3.841, "c": 11.519, "beta": 101.62}, "sites": [["Ag", "2e", 0.0552, 0.25, 0.4196], ["Ag", "2e", 0.6087, 0.25, 0.0762], ["Sc", "2e", 0.2304, 0.25, 0.7046], ["Te", "2e", 0.5753, 0.25, 0.8209], ["Te", "2e", 0.7056, 0.25, 0.474], ["Te", "2e", 0.948, 0.25, 0.1725]]}}, "notes_on_the_results": {"notes": ["Through its 4 Te, Ag1 shares edges with 2 Ag and 3 Sc, and corners with 3 Ag (Ag–Te–Ag 90 to 118°) and 2 Sc. Through its 4 Te, Ag2 shares edges with 2 Ag and 2 Sc, and corners with 3 Ag (Ag–Te–Ag 90 to 118°) and 1 Sc. Through its 5 Te, Sc shares edges with 5 Ag and 2 Sc, and corners with 3 Ag.", "The strongest bonds, judged by their lengths, form layers, and the shortest contact between those is Te–Te at 3.87 Å.", "No lower state came from starting with parallel or opposed spins."]}, "run_times": {"relaxation_and_ground_state": ["The learned potential PET-MAD, first guess at the structure, which DFT may not use (12 atoms): 13 s on 4 vCPUs (Intel Xeon).", "r²SCAN+rVV10 single point (12 atoms, 30 k-points, spin-polarised): 29 s on 4 vCPUs (Intel Xeon).", "r²SCAN+rVV10 single point, 12 runs (light settings): from 5 s (12 atoms, 120 k-points) to 49 s (24 atoms, 60 k-points, spin-polarised) on 16 vCPUs, summing to 4.1 min.", "r²SCAN+rVV10 relaxation, 2 runs (12 atoms): 36 s (120 k-points, 7 steps) and 40 s (294 k-points, 4 steps) on 16 vCPUs (Intel Xeon).", "r²SCAN+rVV10 single point with band energies (12 atoms, 140 k-points, bands at 216 k-points): 17 s on 16 vCPUs (Intel Xeon).", "r²SCAN+rVV10 single point with density of states (12 atoms, 70 k-points, 560-point k-mesh for the density of states): 25 s on 16 vCPUs (Intel Xeon).", "r²SCAN+rVV10+SOC single point with density of states (12 atoms, 70 k-points, 560-point k-mesh for the density of states): 73 s on 16 vCPUs (Intel Xeon).", "Together these used 2.0 vCPU-hours."]}}